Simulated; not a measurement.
{"formula": "YRh4Ga2Al", "space_group": "R-3m", "property": "surface energy and work function", "of": {"face": "(1 0 -1 1)", "termination": "half a plane of Y, with Rh at 0.48 Å beneath it as cut"}, "method": {"name": "r²SCAN on a slab", "program": "dft", "known_error": "In our r²SCAN tests, work functions were 0.2 eV too low on average and up to 0.7 (37 faces of 16 crystals), and five elements' mean surface energies within 21% of measurement; compounds' are untested."}, "notes": ["The surface stress is rough: in our test on one face of a metal, it went from 0.8 to 1.9 N/m with the mesh and the thickness.", "The cut leaves half of one plane on each side, and a face that ends in a whole plane can have very different values.", "The cut breaks 18.5 Rh–Ga (2.60 to 2.68 Å), 12.3 Rh–Rh (2.98 to 3.00 Å), 12.3 Y–Rh (2.79 to 2.89 Å), 9.2 Y–Ga (3.16 Å) and 6.2 Rh–Al (2.63 Å) bonds per nm², for the two new faces together.", "The slab is bare and stoichiometric. A learned potential (PET-OMat) chose its cut and starting positions, from which r²SCAN relaxed it. A reconstruction may have been missed, and no other thickness was tried."], "values": {"surface_energy_J_per_m2": 1.99, "work_function_eV": 3.18, "tensile_surface_stress_averaged_over_directions_N_per_m": 3.7, "outer_atoms_move_out_from_slab_middle_A": {"Y": 0.07}}, "structure": {"cell": {"a": 4.332, "c": 22.2}, "sites": [["Y", "3a", 0, 0, 0], ["Rh", "6c", 0, 0, 0.1302], ["Rh", "6c", 0, 0, 0.3891], ["Ga", "6c", 0, 0, 0.2464], ["Al", "3b", 0, 0, 0.5]], "relaxed_in": "r²SCAN", "starting_structure": "a calculated one from the Alexandria database", "slab": {"atoms": 48, "thickness_A": 11.1, "surface_cell": {"a": 7.81, "b": 8.66, "gamma": 73.9}}}, "ground_state": {"method": "r²SCAN", "program": "dft", "energy_above_hull_meV_per_atom": 41, "magnetic_order": "none"}, "notes_on_the_results": {"notes": ["Another cut of this face gives 1.87 J/m², as the mean of its two sides.", "Another cut of this face gives 1.91 J/m², as the mean of its two sides."]}, "run_times": {"this_property": ["The learned potential PET-OMat, first guess at the structure, which DFT may not use (8 atoms): 13 s on 4 vCPUs (AMD EPYC).", "The learned potential PET-OMat, screening and relaxations of candidate slabs, 3 runs (at most 112 atoms): from 42 s (1 face) to 3.6 min (14 faces) on 16 vCPUs (AMD EPYC), summing to 5.3 min.", "r²SCAN relaxation in a fixed cell, 6 runs (cell with vacuum): from 14 s (16 atoms, 81 k-points, 5 steps) to 3.1 min (48 atoms, 25 k-points, 6 steps) on 16 vCPUs, summing to 7.4 min.", "r²SCAN single point, 8 runs: from 32 s (40 atoms, 65 k-points, cell with vacuum) to 3.8 min (48 atoms, 49 k-points, cell with vacuum) on 16 vCPUs, summing to 10 min.", "r²SCAN single point, 3 runs: from 41 s (16 atoms, 169 k-points, cell with vacuum) to 77 s (8 atoms, 1,638 k-points) on 4 vCPUs (Intel Xeon), summing to 2.7 min.", "Together these used 6.3 vCPU-hours.", "These runs were for 6 cuts of its faces together."]}}